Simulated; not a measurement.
{"formula": "Ba2CaSi4B2O14", "space_group": "I-42m", "property": "phonon spectrum", "method": {"name": "harmonic phonons by finite displacements in r²SCAN", "program": "The DFT code for the forces and phonopy 4.13 for the dynamical matrices, with our own scripts for the force constants, their interpolation and the sums", "known_error": "In our tests of r²SCAN on insulators without moments, the highest optical frequency at Γ, without any longitudinal shift, was typically 1.3% from the measured one (91 crystals) and the entropy at 298 K 1.2% (62), with nine in ten within about 6 and 4%, but one soft polar mode was 30% too low. Those tests had phonopy's usual interpolation, and not this one, which hasn't been tested against measurement. It's least sure for the softest sound waves, which it can make too stiff or too soft, and so for the displacements, above all in layers, chains or molecules."}, "notes": ["The force constants are from frozen waves at 4 distinct wavevectors, on a superlattice that is at least 18 Å across.", "The LO–TO splitting is from Born charges and ε∞ found by perturbation theory with r²SCAN.", "The optical frequencies at Γ are without the shift of the longitudinal modes.", "The sums over the modes are given whether or not the crystal survives to each temperature, and leave out anharmonicity and thermal expansion.", "An instability between the calculated wavevectors could be missed, as could a weak one to a uniform strain.", "The Debye temperature is that of a Debye spectrum with the same mean frequency, and can lie far from the usual one, which rests on the sound waves.", "Wavevectors q are in the reciprocal axes of the conventional cell.", "The remaining notes are on the crystal's structure and ground state.", "The gap in r²SCAN is typically 20 to 30% too narrow, by our tests."], "values": {"has_imaginary_modes": false, "highest_frequency_cm-1": 1176, "optical_frequencies_at_gamma_cm-1": [52, 56, 56, 73, 80, 86, 93, 96, 99, 100, 100, 102, 110, 110, 116, 120, 120, 123, 123, 134, 134, 137, 138, 169, 184, 184, 196, 200, 200, 222, 225, 225, 225, 240, 240, 243, 252, 253, 265, 270, 270, 289, 289, 305, 307, 309, 309, 320, 338, 338, 356, 356, 357, 369, 370, 386, 386, 399, 409, 409, 416, 420, 420, 423, 423, 424, 434, 439, 445, 445, 457, 466, 468, 468, 468, 468, 483, 483, 504, 515, 532, 532, 545, 549, 562, 562, 596, 634, 651, 651, 661, 670, 675, 675, 735, 762, 762, 762, 775, 850, 898, 898, 900, 917, 921, 921, 927, 943, 944, 944, 950, 956, 959, 959, 981, 998, 998, 1013, 1013, 1015, 1020, 1022, 1037, 1052, 1057, 1063, 1090, 1090, 1095, 1100, 1100, 1107, 1107, 1107, 1130], "highest_longitudinal_frequency_at_gamma_cm-1": 1176, "frequencies_at_zone_boundary_cm-1": {"q = (1/2, 1/2, 0)": [51, 53, 62, 62, 68, 75, 80, 82, 82, 86, 88, 94, 99, 99, 107, 109, 114, 128, 131, 131, 133, 136, 142, 145, 155, 166, 175, 182, 184, 194, 197, 206, 212, 213, 219, 223, 229, 231, 234, 248, 259, 260, 275, 276, 289, 289, 297, 305, 314, 315, 323, 328, 336, 341, 348, 354, 359, 370, 380, 389, 396, 396, 399, 408, 409, 414, 415, 428, 434, 439, 447, 453, 457, 460, 464, 468, 478, 479, 481, 482, 499, 505, 514, 519, 520, 564, 576, 581, 582, 604, 612, 628, 649, 653, 684, 685, 688, 732, 745, 748, 770, 787, 844, 878, 898, 907, 917, 933, 934, 936, 938, 941, 949, 954, 957, 976, 984, 986, 988, 1004, 1006, 1019, 1020, 1021, 1048, 1052, 1054, 1055, 1064, 1085, 1091, 1091, 1096, 1102, 1108, 1114, 1129, 1145], "q = (0, 0, 1)": [51, 51, 65, 76, 80, 81, 81, 86, 89, 89, 90, 93, 95, 95, 106, 113, 116, 127, 127, 128, 136, 136, 163, 172, 176, 185, 185, 193, 193, 196, 200, 205, 219, 220, 222, 222, 231, 231, 238, 245, 245, 252, 259, 276, 281, 281, 296, 298, 308, 308, 313, 318, 320, 332, 332, 354, 354, 359, 388, 388, 390, 397, 399, 404, 404, 414, 414, 422, 427, 436, 436, 447, 464, 468, 472, 488, 488, 491, 494, 494, 498, 504, 510, 524, 524, 540, 577, 577, 591, 604, 620, 652, 658, 659, 659, 681, 681, 744, 746, 746, 766, 781, 824, 894, 902, 902, 919, 921, 921, 938, 952, 952, 952, 954, 964, 964, 985, 994, 995, 995, 1008, 1008, 1018, 1019, 1041, 1045, 1051, 1067, 1084, 1088, 1088, 1094, 1094, 1106, 1116, 1121, 1127, 1127], "q = (1/2, 0, 1/2)": [55, 59, 64, 68, 76, 77, 79, 84, 88, 91, 93, 95, 96, 102, 110, 114, 116, 122, 128, 132, 132, 140, 153, 157, 159, 162, 164, 175, 179, 189, 197, 205, 209, 218, 219, 228, 233, 238, 244, 245, 248, 258, 266, 275, 287, 290, 292, 303, 305, 307, 324, 325, 334, 336, 353, 354, 366, 366, 379, 381, 396, 397, 405, 412, 413, 414, 430, 432, 432, 438, 441, 452, 454, 459, 468, 470, 470, 474, 484, 493, 497, 504, 518, 523, 524, 550, 566, 580, 595, 601, 606, 643, 654, 666, 670, 674, 685, 742, 743, 753, 771, 779, 842, 893, 897, 901, 919, 919, 932, 934, 937, 949, 949, 956, 958, 961, 983, 992, 993, 1006, 1014, 1014, 1019, 1023, 1041, 1047, 1050, 1062, 1066, 1084, 1087, 1096, 1099, 1105, 1110, 1111, 1112, 1165]}, "dispersion_cm-1": {"(ζ, 0, 0)": {"ζ = 0": [0, 0, 0, 52, 56, 57, 73, 81, 86, 93, 96, 99, 100, 101, 102, 110, 112, "…", 1106, 1107, 1107, 1130, 1149], "ζ = 1/2*": [43, 50, 58, 64, 75, 78, 79, 85, 88, 90, 92, 93, 98, 99, 109, "…", 1104, 1112, 1114, 1126, 1142], "ζ = 1": [51, 51, 65, 76, 80, 81, 81, 86, 89, 89, 90, 93, 95, 95, 106, 113, 116, 127, 127, 128, "…", 1094, 1094, 1106, 1116, 1121, 1127, 1127]}, "(ζ, ζ, 0)": {"ζ = 0": [0, 0, 0, 52, 56, 57, 73, 81, 86, 93, 96, 99, 100, 101, 102, 110, 112, "…", 1106, 1107, 1107, 1130, 1149], "ζ = 1/4*": [37, 38, 54, 54, 61, 74, 75, 81, 86, 88, 94, 96, 97, 98, 105, "…", 1103, 1109, 1111, 1129, 1146], "ζ = 1/2": [51, 53, 62, 62, 68, 75, 80, 82, 82, 86, 88, 94, 99, 99, 107, 109, "…", 1102, 1108, 1114, 1129, 1145]}, "(0, 0, ζ)": {"ζ = 0": [0, 0, 0, 52, 56, 56, 73, 81, 87, 93, 96, 99, 100, 100, 102, 110, 110, 120, 120, 123, 123, 134, 134, "…", 1095, 1100, 1100, 1107, 1107, 1107, 1176], "ζ = 1/2*": [45, 45, 62, 76, 76, 76, 79, 84, 90, 93, 93, 94, 100, 102, 105, 105, 120, 121, 121, 131, "…", 1091, 1096, 1096, 1113, 1119, 1119, 1159], "ζ = 1": [51, 51, 65, 76, 80, 81, 81, 86, 89, 89, 90, 93, 95, 95, 106, 113, 116, 127, 127, 128, "…", 1094, 1094, 1106, 1116, 1121, 1127, 1127]}}, "density_of_states": {"bin_width_cm-1": 100, "percent_of_modes": [10, 13, 12, 11, 14, 6, 6, 4, 2, 10, 10, 3]}, "mean_frequency_cm-1": 514, "mean_frequency_by_element_cm-1": {"Ba": 95, "Ca": 231, "Si": 602, "B": 834, "O": 523}, "debye_temperature_of_the_mean_frequency_K": 986, "widest_gap_cm-1": 42, "branch_groups": [{"branches": 97, "range_cm-1": [0, 690], "kinetic_energy_percent": {"O": 63, "Si": 15, "Ba": 12}}, {"branches": 5, "range_cm-1": [732, 787], "kinetic_energy_percent": {"O": 46, "Si": 41, "B": 13}}, {"branches": 1, "range_cm-1": [824, 850], "kinetic_energy_percent": {"B": 62, "O": 21, "Si": 16}}, {"branches": 3, "range_cm-1": [878, 907], "kinetic_energy_percent": {"B": 51, "O": 39, "Si": 10}}, {"branches": 18, "range_cm-1": [917, 1023], "kinetic_energy_percent": {"O": 55, "B": 23, "Si": 22}}, {"branches": 14, "range_cm-1": [1037, 1176], "kinetic_energy_percent": {"O": 65, "Si": 18, "B": 17}}], "zero_point_energy_meV_per_atom": 95.6, "vibrational_free_energy_meV_per_atom": {"50 K": 95, "100 K": 94, "200 K": 86, "298 K": 73, "600 K": 1, "1000 K": -145}, "vibrational_entropy_J_per_K_mol_atoms": {"50 K": 1.3, "100 K": 4.3, "200 K": 10.5, "298 K": 15.9, "600 K": 29.0, "1000 K": 40.5}, "isochoric_heat_capacity_J_per_K_mol_atoms": {"50 K": 2.7, "100 K": 6.3, "200 K": 11.8, "298 K": 15.6, "600 K": 21.3, "1000 K": 23.4}, "isochoric_specific_heat_at_298_K_J_per_g_K": 0.533, "mean_on_site_force_constant_N_per_m": {"Ba": 91, "Ca": 145, "Si": 771, "B": 486, "O": 355}, "rms_displacement_along_one_axis_at_298_K_Å": {"Ba": 0.091, "Ca": 0.082, "Si": 0.07, "B": 0.072, "O": 0.097}, "rms_displacement_along_one_axis_at_0_K_Å": {"Ba": 0.038, "Ca": 0.047, "Si": 0.041, "B": 0.05, "O": 0.058}, "rms_displacement_by_axis_at_298_K_Å": {"Ba": {"c": 0.094, "perpendicular to c": 0.089}, "Ca": {"c": 0.077, "perpendicular to c": 0.084}, "Si": {"c": 0.074, "perpendicular to c": 0.068}, "B": {"c": 0.072, "perpendicular to c": 0.072}, "O": {"c": 0.095, "perpendicular to c": 0.098}}}, "structure": {"cell": {"a": 10.947, "c": 10.296}, "sites": [["Ba", "8i", 0.2048, 0.2048, 0.4991], ["Ca", "4e", 0, 0, 0.2553], ["Si", "16j", 0.0146, 0.2987, 0.7636], ["B", "8f", 0.167, 0, 0], ["O", "8i", 0.0937, 0.0937, 0.0664], ["O", "16j", 0.0029, 0.1969, 0.3455], ["O", "16j", 0.0604, 0.2462, 0.9023], ["O", "16j", 0.1107, 0.3765, 0.2116]], "relaxed_in": "r²SCAN", "starting_structure": "a measured one from the Crystallography Open Database"}, "ground_state": {"method": "r²SCAN", "program": "dft", "energy_above_hull_meV_per_atom": 0, "magnetic_order": "none"}, "notes_on_the_results": {"notes": ["For the interpolation, each force constant, apart from the dipoles' part, which is summed by Ewald's method, is shared among its pair's periodic images, with weights that fall as the seventh power of their distance, and the shares are then adjusted to meet Born and Huang's conditions of rotational invariance and zero stress. That leaves the modes at the superlattice's own wavevectors as they were calculated.", "The zone's boundary is listed only where a wave doubles the cell. The softest mode there has 62% of its kinetic energy on Ba and 26% on O, and moves the atoms mostly along c. Ba moves furthest.", "The dispersion's lines are in the reciprocal axes of the conventional cell, and run from Γ up to the wave that doubles the primitive cell. A point with * is interpolated, which is least sure for the lowest branches, and can make a real mode imaginary, or an imaginary one real. At ζ = 0 the longitudinal modes have their shift for that direction. Only the lowest and the highest modes are listed, and … stands for the rest."]}, "run_times": {"this_property": ["r²SCAN single point (46 atoms, 32 k-points): 70 s on 4 vCPUs (AMD EPYC).", "r²SCAN single point, 164 runs: from 20 s (46 atoms, 32 k-points) to 74 s (92 atoms, 16 k-points) on 16 vCPUs (AMD EPYC), summing to 2.1 h.", "r²SCAN DFPT permittivity and Born charges with their ground state (46 atoms, 3×3×3 k-mesh, further k-points of its own for the field's response): 30 s on 16 vCPUs (AMD EPYC).", "phonopy, phonon spectrum and thermal properties from given force constants (46 atoms): 10 s on 4 vCPUs (AMD EPYC).", "phonopy, phonon spectrum and thermal properties from given force constants (46 atoms): 1.7 min on 1 vCPU (Intel Xeon).", "phonopy, phonon density of states from given force constants (46 atoms): 14 s on 1 vCPU (Intel Xeon).", "phonopy, phonon dispersion from given force constants (46 atoms): 4 s on 1 vCPU (Intel Xeon).", "Together these used 34 vCPU-hours."]}}